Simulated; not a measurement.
{"formula": "CaMnO3", "space_group": "Pnma", "property": "relaxed structure and formation energy", "method": {"name": "r²SCAN+U (U = 1.7 eV on Mn)", "program": "dft", "known_error": "On oxides and halides with a U in our tests, it missed measured formation enthalpies by 0.03 eV per atom and volumes by 1% on average. Its competing phases and elements may have used any of our builds. Put on one zero, their energies agreed within 0.13 meV per atom in nine of ten, but about one magnetic run in fifty ended in another state."}, "notes": ["A learned potential took the relaxation's first steps, and DFT finished it. No distortion of lower symmetry was looked for, except any that an order of spins or orbitals brings, so the crystal may be unstable against one.", "The hull is built from a list of measured and predicted phases of these elements, in the same method. Most of those were relaxed by a learned potential and then loosely by DFT, which in a few left the potential's cell as it was.", "The energies of the metals with a U, and of O₂, F₂ and Cl₂, each have a shift that is fitted to measured formation enthalpies.", "A label such as O1 counts that element's sites, in the structure's order.", "The formation energy is relative to fcc Ca, Mn's fitted energy and O₂'s fitted energy.", "In our tests on oxides, the gap in r²SCAN with a U missed measured ones by 0.5 eV on average, and was about as often too wide as too narrow.", "r²SCAN+U can choose the wrong magnetic order, or give one to a crystal that really has none."], "values": {"formation_energy_eV_per_atom": -2.543, "energy_above_hull_meV_per_atom": 12, "band_gap_eV": 1.56, "gap_is_direct": false, "least_direct_gap_eV": 1.61, "density_g_per_cm3": 4.61, "volume_Å3_per_atom": 10.3, "magnetic_order": "antiferromagnetic", "kind_of_order_is_decided_in_this_method": true, "net_moment_μB_per_formula_unit": 0.0, "dimensions_of_bonding": 3, "is_polar": false, "nearest_neighbours_Å": {"Mn–O": 1.9, "Ca–O": 2.31}, "neighbours": {"Ca": "10 O (8 at 2.31 to 2.58 and 2 at 2.93 to 2.96 Å) [2 more O at 3.15 Å]", "Mn": "6 O at 1.90 Å [MnO₆ octahedron]", "O1": "2 Mn at 1.90 Å (157° apart) and 4 Ca (2 at 2.31 to 2.41 and 2 at 2.93 to 2.96 Å)", "O2": "2 Mn at 1.90 Å (156° apart) and 3 Ca (1 at 2.33, 1 at 2.54 and 1 at 2.58 Å)"}, "shortest_distances_of_other_pairs_Å": {"Ca–Mn": 3.07, "Ca–Ca": 3.67, "Mn–Mn": 3.72}, "lowest_mixture_of_other_formulas": [{"formula": "Ca2Mn3O8", "space_group": "C2/m", "share_of_atoms": 0.65, "formation_energy_eV_per_atom": -2.432, "structure_is_from": "the Materials Project"}, {"formula": "Ca2MnO4", "space_group": "I4_1/acd", "share_of_atoms": 0.35, "formation_energy_eV_per_atom": -2.784, "structure_is_from": "the Materials Project"}], "energy_above_that_mixture_meV_per_atom": 12}, "measured": ["The measured enthalpy of formation is −2.566 eV per atom, taken here to be of the form with space group Pnma (quoted by Saldana-Greco et al., arXiv:1504.05251, 2015).", "The measured optical gap is 1.55 eV, at room temperature, from the onset of optical conductivity, taken here to be of the form with space group Pnma (quoted by Sotoudeh et al., arXiv:1610.07548, 2016).", "The measured magnetic order is antiferromagnetic, in a G-type pattern, at low temperature (quoted by Günter et al., arXiv:1205.1623, 2012).", "The measured ordered moment of its Mn atoms is 2.6 μB (quoted by Mahrouch et al., arXiv:2310.18782, 2023).", "The measured Néel temperature is 122 K (quoted by Günter et al., arXiv:1205.1623, 2012).", "The measured bulk modulus is 195 GPa, at room temperature, by x-ray diffraction under pressure, on a powder (Sani et al., arXiv:cond-mat/0304394, 2003).", "The measured static permittivity is about 40, by ac impedance measurements, on a polycrystal (quoted by Cohn et al., arXiv:cond-mat/0504303, 2005).", "A measured enthalpy of formation is usually for about 298 K, and from the elements in their standard states. It includes zero-point motion and the heat that the compound and its elements take up from 0 K, which a calculated formation energy leaves out.", "A real order can be non-collinear, or repeat over a longer distance than any of the few arrangements that are calculated.", "An ordered moment that is measured by neutrons includes the orbital part, and in an antiferromagnet is lowered by zero-point fluctuations of the spins, while a calculated one is the spin within a sphere.", "Measured: band gap 1.55 eV (onset of optical conductivity).", "Measured: formation enthalpy -1238 kJ/mol (powder).", "Measured: formation enthalpy -1238 kJ/mol, or -2.566 eV/atom (powder)."], "structure": {"cell": {"a": 5.281, "b": 7.433, "c": 5.248}, "sites": [["Ca", "4c", 0.0381, 0.25, 0.4929], ["Mn", "4a", 0, 0, 0], ["O", "4c", 0.4879, 0.25, 0.5697], ["O", "8d", 0.2121, 0.5361, 0.7112]], "relaxed_in": "r²SCAN+U (U = 1.7 eV on Mn)", "before_relaxation": {"source": "a calculated one from the Materials Project", "space_group": "Pnma", "cell": {"a": 5.399, "b": 7.571, "c": 5.333}, "sites": [["Ca", "4c", 0.0438, 0.25, 0.4918], ["Mn", "4a", 0, 0, 0], ["O", "4c", 0.4815, 0.25, 0.5777], ["O", "8d", 0.208, 0.5401, 0.706]]}}, "notes_on_the_results": {"notes": ["Through its 10 O, Ca shares faces with 2 Ca and 4 Mn, edges with 4 Ca and 4 Mn, and corners with 8 Ca. Through its 6 O, Mn shares faces with 4 Ca, edges with 4 Ca, and corners with 6 Mn (Mn–O–Mn 156 to 157°).", "Another structure of this formula, one built by analogy with a form of SrMnO₃, in space group C222_1, lies 20 meV per atom above the crystal.", "The relaxed crystal is itself among the listed phases, one from the Materials Project, and the Materials Project or the COD lists a sample in its space group.", "Occupations of the d shells' natural orbitals, out of 1 for each spin, with U = 1.7 eV on Mn: Mn, majority 0.99 × 3, 0.46 × 2 and minority 0.32 × 2, 0.16, 0.15 × 2.", "The band gap is indirect, from the zone-boundary point k = (0.5, 0, 0.5) to Γ. The least direct gap lies at the zone-boundary point k = (0.5, 0, 0.5). Here k is in the reciprocal axes of the conventional cell."]}, "run_times": {"relaxation_and_ground_state": ["r²SCAN+U single point, 6 runs (20 atoms): from 12 s (54 k-points, spin-polarised) to 19 s (96 k-points, spin-polarised, light settings) on 4 vCPUs (AMD EPYC), summing to 95 s.", "r²SCAN+U single point, 21 runs (spin-polarised): from 7 s (20 atoms, 128 k-points, light settings) to 45 s (40 atoms, 4×4×4 k-mesh, light settings) on 16 vCPUs, summing to 6.5 min.", "r²SCAN+U relaxation, 3 runs (spin-polarised, 5 steps): from 10 s (20 atoms, 96 k-points) to 23 s (40 atoms, 45 k-points) on 16 vCPUs (AMD EPYC), summing to 44 s.", "r²SCAN+U single point with band energies, 4 runs (20 atoms, 192 k-points, spin-polarised): from 16 s (bands at 17 k-points) to 26 s (bands at 104 k-points) on 16 vCPUs (AMD EPYC), summing to 87 s.", "Together these used 2.4 vCPU-hours."]}}